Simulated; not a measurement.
{"formula": "SrAl2S4", "space_group": "Fddd", "property": "point defect", "of": {"defect": "interstitial S"}, "method": {"name": "HSE06 supercell at one k-point, with the atoms held where r²SCAN left them after a search in PBEsol, and corrected for its size", "program": "VASP 6.6.1, with our DFT code for the band gap and the permittivities, and pydefect 0.10.1 for the correction", "known_error": "This sort of defect wasn't checked systematically, but donors' levels deeper than 0.1 eV were 0.3 eV from measured ones on average, and anion vacancies' 0.5 eV."}, "notes": ["Charges from +2 to −2 were calculated, in a supercell of 56 atoms whose images lie 11.9 Å apart. There, at one mean-value k-point, away from Γ, VASP relaxed 16 defect structures with PBEsol, and then, with r²SCAN, the best at each charge that the defect held. A relaxation stops, often at its first step in the second functional, once it is predicted to gain under 4 meV more in the first or 8 meV in the second, and that gain is counted. One that runs out of steps may have up to 50 meV left. The size correction (after Kumagai and Oba) uses a static permittivity of 7.4 to 8.2 by axis.", "Only its likeliest places were calculated, so a lower one may have been missed. Only the nearest neighbours are listed, so longer bonds may be left out.", "The remaining notes are on the crystal's structure and ground state.", "The gap in r²SCAN is typically 20 to 30% too narrow, by our tests."], "caution": "Some of these results are doubtful; see the notes after them.", "structure": {"origin_choice": 2, "cell": {"a": 12.174, "b": 20.55, "c": 21.04}, "sites": [["Sr", "8a", 0.125, 0.125, 0.125], ["Sr", "8b", 0.125, 0.125, 0.625], ["Sr", "16g", 0.125, 0.125, 0.3736], ["Al", "32h", 0.084, 0.303, 0.2499], ["Al", "32h", 0.1219, 0.2627, 0.7504], ["S", "32h", 0.0007, 0, 0.9189], ["S", "32h", 0.0009, 0.2503, 0.6693], ["S", "32h", 0.0097, 0.3459, 0.4992], ["S", "32h", 0.014, 0.0747, 0.7507]], "relaxed_in": "r²SCAN", "starting_structure": "a calculated one from the Materials Project"}, "values": {"host_band_gap_eV": 4.81, "stable_charges": [2, 0, -2], "further_charges_may_be_stable": true, "transition_levels": [{"charges": "+2/0", "above_valence_band_eV": 0.66, "below_conduction_band_eV": 4.16}, {"charges": "0/-2", "above_valence_band_eV": 2.64, "below_conduction_band_eV": 2.17}]}, "ground_state": {"method": "r²SCAN", "program": "our DFT code", "energy_above_hull_meV_per_atom": 0, "magnetic_order": "none"}, "notes_on_the_results": {"notes": ["VASP then ran HSE06 on five of the defect's structures and on the perfect cell, with the atoms held. Those are the states that were stable in r²SCAN or might become so, and the hybrid hasn't tested any other charge. The valence-band top is the perfect cell's highest level, moved by r²SCAN's step from its k-point to the true top, and the gap of 4.8 eV is HSE06's by our DFT code.", "As the Fermi level rises through the gap, the defect's charge goes from +2 to 0, then −2. (+2/0) lies 0.66 eV above the valence-band top and 4.16 eV below the conduction-band bottom. It takes more than one electron at once, but there the charge +1 lies 0.08 eV higher, so near that a negative U isn't shown. (0/−2) lies 2.64 eV above the valence-band top and 2.17 eV below the conduction-band bottom. It takes more than one electron at once (negative U), and there the charge −1 lies 0.55 eV higher.", "Counting from the valence-band top, the study from r²SCAN's energies, in the same gap, has (+2/+1) at 0.56 eV; (+1/0) at 0.73 eV; (0/−2) at 2.60 eV.", "At a charge of −2, it has 2 Al at 2.38 Å and 2 Sr at 2.91 Å. At a charge of 0, it has 1 S at 2.08 Å and 1 Al at 2.25 Å, and one S atom has moved 0.9 Å away from it. At a charge of +2, it has 2 S at 2.10 Å.", "HSE06 often makes so wide a gap too narrow, by a few tenths of an eV or, in the widest, by over 2 eV, so levels may lie further from one edge or both than is given, and one just inside the true gap may be missed."]}, "run_times": {"this_property": ["Our DFT code, r²SCAN single point (56 atoms, 2×2×2 k-mesh): 31 s on 4 vCPUs (AMD EPYC).", "Our DFT code, HSE06 single point with band energies (56 atoms, 4 k-points, bands at 1 k-point): 3.6 min on 32 vCPUs (AMD EPYC).", "Our DFT code, r²SCAN single point with band energies (56 atoms, 3×3×3 k-mesh, bands at 4 k-points): 23 s on 16 vCPUs (AMD EPYC).", "Our DFT code, r²SCAN DFPT Γ-point phonons, permittivity and Born charges with their ground state (56 atoms, 2×2×2 k-mesh, further k-points of its own for the field's response): 3.5 min on 16 vCPUs (AMD EPYC).", "pydefect, finite-size charge corrections, 19 runs: 2 to 3 s each on 4 vCPUs, summing to 41 s.", "Its runs, timed or not, include those on the perfect crystal, and the semilocal search for the defect's structures."]}}